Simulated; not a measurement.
{"formula": "La2O2(SO4)", "space_group": "I-42m", "property": "orbital make-up of the electronic states", "method": {"name": "r²SCAN, with Löwdin's projections of the states", "program": "our DFT code", "known_error": "In our tests on 61 crystals, our DFT code and VASP agreed within 0.05 eV on a centre and 1 point on a share nine times in ten, but another choice of orbitals often changes a share by 10 to 60% of itself, and typically moves a centre by 0.1 eV, or by 0.3 for an early metal's d and 0.7 for a metal's p."}, "notes": ["Our DFT code projects the states on free atoms' orbitals, made orthogonal by Löwdin's method, and our own script averages over energy, so counts and shares are approximate.", "A shell's centre is the mean energy of the middle 80% of its filled states, over all its element's atoms, and its marks are the means around their 10% and 90% points. Its count includes its share of the bonds, so a formally empty shell has one too.", "What a shell has below the lowest energy that is counted, as in the 2s bands of N, O and F, is left out, so its count can be short.", "Energies are from the valence-band top, and states are counted down to −12 eV. A shell may have gaps between its marks, so its centre is a mean and needn't be a level. Weight in a distant band can pull a mark far out, and the centre too.", "The shares of the highest filled and the lowest empty state are means over any states that are degenerate with them. Those within 0.3 eV can differ, since a flatter band nearby can outweigh that state.", "The rest of the states lies in shells that aren't named, such as most elements' outer s, or in no orbital, as between the atoms. Most metals' empty p shells aren't projected on, so their neighbours' counts and shares take in part of that weight.", "The d shell of La is wide enough to take in part of the neighbours' states, so its weight in the filled states can be too high.", "The f shell of La is empty in the free atom, so its count is mixed in from other states, and its weight in the filled states depends much on the projection.", "r²SCAN puts the empty f levels of La too low, so their share of the lowest empty states can be too high.", "The remaining notes are on the crystal's structure and ground state.", "The gap in r²SCAN is typically 20 to 30% too narrow, by our tests."], "values": {"filled_shells": {"La 5d": {"electrons_per_atom": 1.1, "centre_eV": -1.86, "lower_mark_eV": -5.5, "upper_mark_eV": -0.7}, "La 4f": {"electrons_per_atom": 0.2, "centre_eV": -0.93, "lower_mark_eV": -3.4, "upper_mark_eV": -0.2}, "S 3p": {"electrons_per_atom": 1.2, "centre_eV": -6.27, "lower_mark_eV": -6.4, "upper_mark_eV": -4.4}, "O 2p": {"electrons_per_atom": 4.8, "centre_eV": -2.05, "lower_mark_eV": -5.9, "upper_mark_eV": -0.3}}, "shares_within_0.3_eV_of_the_valence_band_top_percent": {"O 2p": 91, "La 4f": 3, "La 5d": 3, "the rest": 4}, "shares_within_0.3_eV_of_the_conduction_band_bottom_percent": {"La 4f": 77, "La 5d": 17, "O 2p": 2, "the rest": 5}, "shares_of_the_highest_filled_state_percent": {"O 2p": 90, "La 4f": 4, "La 5d": 3, "the rest": 4}, "shares_of_the_lowest_empty_state_percent": {"La 4f": 56, "La 5d": 7, "the rest": 37}}, "structure": {"cell": {"a": 4.233, "c": 14.929}, "sites": [["La", "4e", 0, 0, 0.3281], ["S", "2a", 0, 0, 0], ["O", "4d", 0, 0.5, 0.25], ["O", "8i", 0.1988, 0.1988, 0.0582]], "relaxed_in": "r²SCAN", "starting_structure": "a guess, made by putting other elements into another crystal's structure, and relaxing or resizing it with learned potentials"}, "ground_state": {"method": "r²SCAN", "program": "our DFT code", "energy_above_hull_meV_per_atom": 81, "magnetic_order": "none"}, "notes_on_the_results": {"notes": ["The remaining notes are on the crystal's structure and ground state.", "The crystal lies 81 meV per atom above another structure of this formula, one from the Materials Project in space group C2/c."]}, "run_times": {"this_property": ["Our DFT code, r²SCAN single point with density of states (9 atoms, 6×6×6 k-mesh, 14×14×14 k-mesh for the density of states): 21 s on 16 vCPUs (AMD EPYC)."]}}